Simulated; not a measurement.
{"formula": "Sc(NH3)2Br3", "space_group": "P-1", "property": "relaxed structure and formation energy", "method": {"name": "r²SCAN+rVV10", "program": "dft", "known_error": "On molecular and organic crystals with hydrogen in our tests, none with a Hubbard U, it put 14 formation energies 0.1 eV per atom below their measured enthalpies, and made volumes 5% too small, on average. Its competing phases and elements may have used any of our builds. Put on one zero, their energies agreed within 0.13 meV per atom in nine of ten, but about one magnetic run in fifty ended in another state."}, "notes": ["The hull is built from a list of measured and predicted phases of these elements, in the same method. Most of those were relaxed by a learned potential and then loosely by DFT, which in a few left the potential's cell as it was.", "In our tests the cohesive energies of 22 transition metals missed by 0.4 eV per atom on average, and a compound carries its elements' errors in proportion.", "The formation energy leaves out zero-point energy, which matters with so much hydrogen, and in our tests those of compounds rich in N–H bonds lay 0.06 to 0.19 eV per atom below their measured enthalpies.", "The cohesive energy is relative to free atoms, and not to free molecules.", "A label such as Sc1 counts that element's sites, in the structure's order.", "In a crystal of molecules, the gap in r²SCAN+rVV10 was typically 35 to 45% narrower than by G₀W₀ in our tests."], "structure": {"cell": {"a": 7.177, "b": 9.963, "c": 11.176, "alpha": 105.51, "beta": 90.87, "gamma": 109.56}, "sites": [["Sc", "2i", 0.1678, 0.2914, 0.195], ["Sc", "2i", 0.3164, 0.7251, 0.3045], ["N", "2i", 0.1856, 0.3089, 0.4031], ["N", "2i", 0.1912, 0.318, -0.001], ["N", "2i", 0.3714, 0.1578, 0.1665], ["N", "2i", 0.3786, 0.0999, 0.6474], ["H", "2i", 0.2077, 0.4152, 0.4558], ["H", "2i", 0.0646, 0.253, 0.94], ["H", "2i", 0.2139, 0.4252, 1], ["H", "2i", 0.0586, 0.2428, 0.4273], ["H", "2i", 0.2966, 0.0462, 0.1475], ["H", "2i", 0.2707, 0.139, 0.6833], ["H", "2i", 0.3009, 0.2832, 0.4333], ["H", "2i", 0.3065, 0.2928, 0.9583], ["H", "2i", 0.3339, 0.0545, 0.5537], ["H", "2i", 0.366, 0.0125, 0.6817], ["H", "2i", 0.4554, 0.1715, 0.0947], ["H", "2i", 0.4706, 0.1876, 0.2438], ["Br", "2i", 0.0176, 0.5134, 0.7582], ["Br", "2i", 0.1271, 0.9102, 0.3454], ["Br", "2i", 0.1503, 0.9327, 0.8658], ["Br", "2i", 0.3287, 0.7197, 0.5387], ["Br", "2i", 0.34, 0.731, 0.0733], ["Br", "2i", 0.4889, 0.4726, 0.741]], "relaxed_in": "r²SCAN+rVV10", "before_relaxation": {"source": "a measured one from the Crystallography Open Database", "space_group": "P-1", "cell": {"a": 7.211, "b": 10.157, "c": 11.35, "alpha": 105.39, "beta": 90.76, "gamma": 109.85}, "sites": [["Sc", "2i", 0.1727, 0.2979, 0.1969], ["Sc", "2i", 0.3187, 0.726, 0.3042], ["N", "2i", 0.177, 0.3049, 0.3998], ["N", "2i", 0.1814, 0.311, 0.0005], ["N", "2i", 0.3669, 0.1596, 0.1667], ["N", "2i", 0.3842, 0.1005, 0.6494], ["H", "2i", 0.0812, 0.3347, 0.4317], ["H", "2i", 0.093, 0.2299, 0.9506], ["H", "2i", 0.1524, 0.3879, 0.9953], ["H", "2i", 0.1576, 0.216, 0.4066], ["H", "2i", 0.2912, 0.0659, 0.1522], ["H", "2i", 0.2917, 0.1407, 0.6644], ["H", "2i", 0.294, 0.3666, 0.44], ["H", "2i", 0.3022, 0.3204, 0.9785], ["H", "2i", 0.368, 0.0513, 0.5701], ["H", "2i", 0.3734, 0.0397, 0.6949], ["H", "2i", 0.4334, 0.1717, 0.1025], ["H", "2i", 0.4524, 0.1868, 0.2335], ["Br", "2i", 0.013, 0.5118, 0.7567], ["Br", "2i", 0.1258, 0.9025, 0.3454], ["Br", "2i", 0.1464, 0.9232, 0.8623], ["Br", "2i", 0.3361, 0.7206, 0.5337], ["Br", "2i", 0.3424, 0.729, 0.077], ["Br", "2i", 0.4885, 0.4703, 0.7415]]}}, "values": {"formation_energy_eV_per_atom": -0.995, "energy_above_hull_meV_per_atom": 0, "cohesive_energy_eV_per_atom": 3.68, "band_gap_eV": 3.6, "gap_is_direct": false, "least_direct_gap_eV": 3.61, "density_g_per_cm3": 2.94, "volume_Å3_per_atom": 15.02, "magnetic_order": "none", "dimensions_of_bonding": 0, "is_polar": false, "nearest_neighbours_Å": {"N–H": 1.02, "Sc–N": 2.24, "H–Br": 2.52, "Sc–Br": 2.53}, "neighbours": {"Sc1": "3 N (1 at 2.26 and 2 at 2.28 Å) and 3 Br (1 at 2.53, 1 at 2.65 and 1 at 2.70 Å) [ScN₃Br₃ octahedron, angles 84 to 95°]", "Sc2": "1 N at 2.24 Å and 5 Br at 2.59 to 2.72 Å [ScNBr₅ octahedron, angles 85 to 95°]", "N1, N2, N3 and N4": "3 H at 1.02 Å and 1 Sc at 2.24 to 2.28 Å", "H1, H6, H7, H8, H9, H10, H11 and H12": "1 N at 1.02 Å, facing 1 Br at 2.52 to 2.74 Å (N–H···Br 128 to 169°)", "H2, H3, H4 and H5": "1 N at 1.02 Å, facing 1 Br at 2.75 to 2.96 Å (N–H···Br 122 to 162°)", "Br1 and Br6": "2 Sc at 2.65 to 2.72 Å (93 to 95° apart)", "Br2 and Br4": "1 H at 2.52 to 2.58 Å (bonded to another atom) and 1 Sc at 2.59 to 2.63 Å", "Br3": "1 Sc at 2.53 Å", "Br5": "2 H at 2.59 and 2.65 Å (bonded to other atoms) and 1 Sc at 2.61 Å"}, "shortest_distances_of_other_pairs_Å": {"Sc–Sc": 3.92}, "lowest_mixture_of_other_formulas": [{"formula": "Sc(NH3)3Br3", "space_group": "P-1", "share_of_atoms": 0.667, "formation_energy_eV_per_atom": -0.872, "structure_is_by_analogy": true}, {"formula": "Sc(NH3)Br3", "space_group": "P-1", "share_of_atoms": 0.333, "formation_energy_eV_per_atom": -1.236, "structure_is_from": "the Materials Project"}], "energy_above_that_mixture_meV_per_atom": -1}, "measured": ["The calculation began from the structure of COD 2202388 (Meyer et al., Acta Crystallographica E, 2003, doi:10.1107/S1600536803021524).", "Measured: volume 15.60 Å³/atom (293 K, diffraction)."], "notes_on_the_results": {"notes": ["DFT reaches this structure both by itself and after a learned potential has taken the relaxation's first steps. No distortion of lower symmetry was looked for, except any that an order of spins or orbitals brings, so the crystal may be unstable against one.", "Through its 3 N and 3 Br, Sc1 shares an edge with 1 Sc. Through its 1 N and 5 Br, Sc2 shares an edge with 1 Sc.", "The strongest bonds, judged by their lengths, form separate Sc₂N₄H₁₂Br₆ groups, and the shortest contact between those is H–Br at 2.52 Å. Between atoms other than H it is N–Br at 3.45 Å.", "The formation energy is relative to hcp Sc (ferromagnetic in r²SCAN+rVV10, unlike the real metal; the moments lower that metal by about 40 meV per Sc atom), N₂ molecules, H₂ molecules and solid Br₂.", "No moments survive from a start with parallel spins.", "The band gap is indirect, from a point near k = (0.12, −0.6, 0.26) to the zone-boundary point k = (0, 0.5, 0). At their nearest, the two edges' k-points lie 0.18 Å⁻¹ apart. The least direct gap lies at a point near k = (0.03, 0.37, 0.25). Here k is in the reciprocal axes of the conventional cell."]}, "run_times": {"relaxation_and_ground_state": ["The learned potential PET-MAD, first guess at the structure, which DFT may not use (48 atoms): 23 s on 4 vCPUs (Intel Xeon).", "r²SCAN+rVV10 single point, 2 runs (48 atoms, 18 k-points, spin-polarised): 15 to 16 s each on 16 vCPUs (AMD EPYC).", "r²SCAN+rVV10 relaxation, 3 runs (48 atoms): from 24 s (12 k-points, 11 steps) to 25 s (18 k-points, 10 steps) on 16 vCPUs (AMD EPYC), summing to 73 s.", "r²SCAN+rVV10 single point with band energies, 3 runs (48 atoms, 18 k-points): from 10 s (bands at 15 k-points) to 25 s (bands at 76 k-points) on 16 vCPUs (AMD EPYC), summing to 55 s.", "Together these used 44 vCPU-minutes."]}}